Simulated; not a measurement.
{"formula": "CuHfF6", "space_group": "I4/mmm", "property": "magnetic ordering temperature, exchange couplings and magnons", "method": {"name": "r²SCAN+U (U = 3 eV on Cu) fit to collinear orders' energies, with a classical Monte Carlo", "program": "The DFT code and UppASD 6.0.2", "known_error": "Our tests had too few crystals with such spins to give its error."}, "notes": ["These values belong to the calculated collinear order, which may well not be the real one, and another order would have others.", "The couplings are from the energies of collinear orders, with the relaxed crystal held. 14 runs were made, in cells of up to 32 atoms. The k-meshes have 16 to 32 points.", "The Curie–Weiss temperature is much rougher than an ordering temperature, and can have the wrong sign where couplings compete.", "With the same couplings, quantum spins S would have mean-field and Curie–Weiss temperatures (S + 1)/S times as large as these classical ones.", "With a U the couplings and magnons may still be too strong. Classical spins order too low, which can hide that in the temperature.", "The values leave out spin–orbit coupling.", "The remaining notes are on the crystal's structure and ground state.", "In our tests on five chlorides and bromides, the gap in r²SCAN with a U was up to 1.5 eV too narrow. We have tested no fluoride, whose gap may be several eV too narrow.", "r²SCAN+U can choose the wrong magnetic order, or give one to a crystal that really has none.", "With a U, an order of the d orbitals can distort a crystal far more than it really does."], "caution": "Some of these results are doubtful; see the notes after them.", "structure": {"cell": {"a": 5.734, "c": 7.827}, "sites": [["Cu", "2a", 0, 0, 0], ["Hf", "2b", 0, 0, 0.5], ["F", "4e", 0, 0, 0.2423], ["F", "8h", 0.2546, 0.2546, 0]], "relaxed_in": "r²SCAN+U (U = 3 eV on Cu)", "starting_structure": "a calculated one from the Open Quantum Materials Database"}, "values": {"neel_temperature_K": null}, "ground_state": {"method": "r²SCAN+U", "program": "dft", "energy_above_hull_meV_per_atom": 39, "magnetic_order": "antiferromagnetic"}, "notes_on_the_results": {"notes": ["Without a U, this fit gave KCuF₃ five times its measured temperature, so with spins on Cu none of the figures below is given as a value.", "They are fitted to E = −Σ J e·e over pairs of unit vectors, so a positive J favours parallel spins. There are 5 couplings, out to 7.8 Å, which take in those of longer bonds. Of the couplings, 2 are too small to tell from none, and taken as none. The fit misses the energies by 0.00 meV per spin, where those energies span 1.3 meV per spin. The spins are Cu 1.0 μB, by the orders' net moments.", "The chief couplings in meV, each with the first atom's number of such neighbours and how their spins lie: Cu–Cu 0.00 (8 at 5.63 Å, half opposed), −0.65 (2 at 7.83 Å, opposed).", "All of one atom's couplings add up to: Cu +1.29 meV. In such a sum each counts as positive where it favours this order. In the model, parallel spins lie 1.3 meV per spin above this order, with the structure held.", "Cooled in UppASD, the model ends in a spiral or canted state, under 0.01 meV per spin below this order. That gain is 0.1% of the cooled state's energy. In that state the Cu–Cu pairs at 5.63 Å that are parallel in this order have a mean cosine of −0.97, and the Cu–Cu pairs at 5.63 Å that are opposed in this order have a mean cosine of +0.97. The gain is under twice what the fit misses its own energies by, so it doesn't show which state is really lower.", "In a classical Monte Carlo (UppASD) the cooled state orders at 0.21 K, against 5.0 K in mean field. That state isn't the collinear order that was calculated. Its couplings of over a twentieth of the strongest join the spins only into chains. The Monte Carlo's figure then rests on what little holds the order together, and on the shape of the sample that was simulated, so it isn't given as a value. Whether and where the real crystal orders would also depend on quantum fluctuations and on the anisotropy, which is left out. The Curie–Weiss temperature is −5.0 K for these classical spins.", "The remaining notes are on the crystal's structure and ground state.", "The crystal's relaxation began in space group Fm-3m with 8 atoms in the primitive cell, and didn't keep that symmetry.", "Another structure of this formula, one built by analogy with a form of CuZrF₆, in space group P-1, lies 7 meV per atom below the crystal."]}, "run_times": {"this_property": ["r²SCAN+U single point, 4 runs (spin-polarised): from 20 s (16 atoms, 32 k-points) to 46 s (32 atoms, 16 k-points) on 4 vCPUs (AMD EPYC), summing to 2.1 min.", "r²SCAN+U single point, 10 runs (32 atoms, 16 k-points, spin-polarised): 14 to 25 s each on 16 vCPUs (AMD EPYC), summing to 3.0 min.", "UppASD, classical Heisenberg Monte Carlo temperature scan with the model's ground state and spin waves (2 spins and 10 couplings per cell, supercells of some thousands of spins): 26 s on 16 vCPUs (AMD EPYC).", "Together these used 63 vCPU-minutes."]}}